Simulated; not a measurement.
{"material": "amorphous Ge₂₄As₂₁Ga₁₆Se₃₉", "family": "infrared chalcogenide glasses", "design": {"base": "Se", "second": "Ga", "second_percent": 16, "third": "As", "third_percent": 21, "fourth": "Ge", "fourth_percent": 24}, "nominal_atomic_percent": {"As": 21.0, "Ga": 16.0, "Ge": 24.0, "Se": 39.0}, "method": "One cell of this glass, which learned potentials quenched from the melt and DFT then relaxed. One cell's values scatter about the glass's. The melts were cooled under a load, which was chosen to bring six trial glasses near their measured densities. So fast a quench leaves more disorder than a real glass has, and the composition may really crystallise or unmix. VASP then calculated the cells in r²SCAN+rVV10 at one k-point, without spin. A cell counts as relaxed if no force is over 0.15 eV/Å. A learned potential proposes how the ions follow a strain or a field, and directions in which it slides are pinned. That can leave one cell's modulus a fifth too high. The moduli are Voigt's averages, an upper bound. Neighbours are counted within 0.4 Å of the sum of their covalent radii but not across four-membered rings, and their means are over the atoms. The mean bond length averages each kind of bond's median. The formation energy is from the elements' crystals and molecules, whose runs had their own cutoff and k-meshes, with no correction. The electrons' responses are plain r²SCAN's. The spectrum is of independent electrons on a finer mesh, with the empty bands raised by HSE06's shift. Tauc's line is fitted where α is 100,000 to 400,000 per cm. The index is at 1550 nm, from that spectrum alone. The index leaves out the defects' absorption, below the Tauc gap or under 0.25 eV in r²SCAN. A nearly gapless cell's index can be a fifth from the others'.", "check_against_measurements": {"summary": "Against measurements on chalcogenide films and glasses, this method's mean error, and its root-mean-square error in a change, were: density 3% low and 4% (32 cases, and 1 with no value); Young's modulus 14% low and 20% (32 cases); index 7% high and 11% (18 cases); dielectric constant κ 4% high and 24% (8 cases, and 2 with no value); Tauc gap 22% low and 29% (27 cases). Over amorphous materials of all sorts, they were 1% high and 2% for 50 bond lengths, and 1% high and 13% for 53 coordination numbers. Between like materials the Tauc gap did no better than predicting no change. There were too few cases to judge dielectric constant κ. No formation energy or thermal conductivity was compared.", "properties": {"density": {"bar": "met", "least_change_taken_as_resolved": "10%"}, "Young's modulus": {"bar": "missed, with an error in a change of 20%, against a bar of 13% and 44% for predicting no change", "least_change_taken_as_resolved": "22%"}, "refractive index": {"bar": "missed, with an error in a change of 11%, against a bar of 3.5% and 22% for predicting no change", "least_change_taken_as_resolved": "13%"}, "mean bond length": {"bar": "missed, with an error in a change of 2.7% among films, against a bar of 2% and 22% for predicting no change", "least_change_taken_as_resolved": "4%"}, "mean coordination number": {"bar": "missed, with an error in a change of 13% (15% among films), against a bar of 10% and 69% for predicting no change", "least_change_taken_as_resolved": "17%"}}, "failed": {"Tauc gap, between like materials": "an error in a change of 29%, against a bar of 9% and 24% for predicting no change"}}, "atoms_in_the_cell": {"As": 22, "Ga": 16, "Ge": 25, "Se": 40}, "density_g_per_cm3": 4.822, "youngs_modulus_gpa": 37.71, "mean_coordination": 3.184, "mean_bond_length_angstrom": 2.47, "formation_energy_ev_per_atom": -0.22, "bulk_modulus_gpa": 27.165, "shear_modulus_gpa": 14.863, "failures": [], "structure_from_the_learned_potential": {"cubic_cell_side_angstrom": 13.82, "positions_angstrom": {"As": [[12.952, 0.395, 5.206], [5.433, 3.76, 6.107], [0.156, 12.932, 7.065], [6.819, 12.729, 3.822], [2.678, 9.545, 6.628], [9.752, 11.989, 6.35], [10.995, 0.876, 8.689], [11.44, 1.876, 6.495], [1.241, 7.5, 6.448], [13.267, 13.817, 11.313], [4.211, 9.34, 4.722], [13.269, 1.508, 9.344], [8.293, 8.85, 8.906], [2.549, 5.594, 5.641], [7.712, 2.053, 2.787], [5.625, 3.532, 10.078], [7.962, 1.008, 7.199], [3.88, 4.947, 7.597], [2.191, 3.172, 8.166], [2.317, 12.2, 13.695], [8.989, 0.069, 3.525], [4.026, 5.985, 2.097]], "Ga": [[1.746, 13.018, 11.297], [10.697, 9.802, 5.946], [4.718, 11.649, 13.638], [9.67, 11.852, 11.479], [9.699, 5.224, 1.934], [13.075, 4.631, 1.947], [12.035, 7.444, 7.853], [2.897, 1.022, 4.804], [11.664, 7.115, 3.295], [1.167, 10.069, 0.301], [9.839, 4.367, 10.145], [6.633, 9.431, 12.738], [10.21, 1.919, 13.008], [3.164, 9.336, 11.102], [4.481, 7.736, 0.513], [7.879, 6.077, 13.028]], "Ge": [[8.233, 11.247, 8.165], [11.633, 12.542, 7.833], [6.918, 3.111, 7.998], [12.124, 4.29, 5.114], [12.392, 3.753, 10.137], [0.939, 4.676, 9.742], [13.511, 10.537, 3.475], [1.394, 6.927, 8.858], [8.791, 11.934, 0.968], [3.504, 2.25, 10.015], [0.176, 1.698, 12.855], [0.72, 10.889, 5.739], [6.025, 0.438, 1.999], [6.658, 2.043, 11.82], [6.537, 9.472, 5.765], [2.293, 2.768, 12.078], [0.236, 1.746, 1.519], [4.22, 6.895, 4.373], [9.028, 3.063, 0.992], [9.2, 1.985, 5.282], [3.723, 1.161, 1.565], [6.362, 5.051, 2.523], [13.198, 9.913, 10.896], [6.179, 13.672, 6.019], [1.591, 13.468, 1.916]], "Se": [[5.868, 7.201, 12.242], [1.119, 9.007, 2.431], [1.45, 10.823, 10.067], [12.53, 5.204, 7.391], [12.828, 9.64, 7.123], [10.484, 13.241, 13.318], [7.054, 3.883, 13.608], [8.976, 9.958, 12.906], [2.644, 12.592, 3.878], [13.035, 12.314, 2.057], [5.988, 11.515, 7.265], [6.739, 13.079, 13.759], [1.973, 5.073, 11.875], [9.057, 2.193, 10.924], [8.838, 4.524, 7.972], [6.349, 5.899, 5.134], [5.618, 9.819, 1.166], [11.914, 2.478, 2.364], [4.165, 2.601, 13.525], [9.708, 7.878, 7.118], [3.534, 7.661, 9.524], [9.734, 6.291, 11.586], [10.002, 5.657, 4.343], [4.099, 2.571, 3.439], [12.279, 3.351, 12.644], [2.369, 8.237, 13.073], [11.267, 10.917, 9.803], [11.188, 9.478, 3.56], [13.671, 5.989, 3.903], [11.665, 6.361, 0.95], [3.73, 13.696, 10.172], [4.117, 0.74, 6.82], [5.126, 10.789, 11.336], [0.78, 2.109, 4.947], [6.259, 8.226, 7.95], [1.399, 3.807, 1.451], [12.767, 10.134, 13.158], [8.002, 6.917, 1.531], [13.124, 7.611, 10.158], [8.014, 12.706, 10.039]]}}, "structure_relaxed_by_dft": {"cubic_cell_side_angstrom": 13.864, "positions_angstrom": {"As": [[12.995, 0.411, 5.183], [5.404, 3.774, 6.135], [0.2, 12.995, 7.004], [6.834, 12.781, 3.872], [2.746, 9.592, 6.62], [9.83, 12.054, 6.347], [11.092, 0.77, 8.799], [11.454, 1.793, 6.602], [1.266, 7.587, 6.408], [13.327, 13.825, 11.371], [4.265, 9.355, 4.715], [13.375, 1.444, 9.39], [8.362, 8.904, 8.92], [2.57, 5.623, 5.702], [7.732, 2.11, 2.8], [5.613, 3.537, 10.13], [8.005, 1.052, 7.266], [3.929, 5.02, 7.678], [2.216, 3.206, 8.176], [2.335, 12.226, 13.8], [9.008, 0.128, 3.592], [4.054, 6.0, 2.078]], "Ga": [[1.766, 13.034, 11.419], [10.759, 9.856, 5.953], [4.727, 11.678, 13.684], [9.727, 11.872, 11.526], [9.755, 5.237, 1.834], [13.142, 4.64, 2.003], [12.048, 7.576, 7.9], [2.882, 1.057, 4.879], [11.689, 7.156, 3.258], [1.22, 10.068, 0.321], [9.874, 4.348, 10.136], [6.657, 9.455, 12.753], [10.216, 1.923, 12.996], [3.196, 9.364, 11.094], [4.503, 7.741, 0.476], [7.896, 6.039, 13.003]], "Ge": [[8.301, 11.296, 8.154], [11.75, 12.548, 7.816], [6.9, 3.127, 8.035], [11.968, 4.351, 5.168], [12.418, 3.683, 10.147], [0.888, 4.681, 9.722], [13.584, 10.526, 3.473], [1.339, 6.951, 8.829], [8.802, 11.986, 0.988], [3.48, 2.269, 10.072], [0.166, 1.674, 12.921], [0.89, 11.039, 5.623], [6.05, 0.438, 2.06], [6.679, 1.986, 11.807], [6.553, 9.478, 5.839], [2.269, 2.792, 12.149], [0.248, 1.758, 1.531], [4.239, 6.903, 4.38], [9.037, 3.06, 0.953], [9.263, 2.046, 5.335], [3.71, 1.153, 1.68], [6.396, 5.054, 2.505], [13.259, 9.952, 10.973], [6.225, 13.767, 6.06], [1.559, 13.514, 1.964]], "Se": [[5.891, 7.221, 12.243], [1.183, 8.998, 2.451], [1.456, 10.874, 10.108], [12.465, 5.328, 7.416], [12.904, 9.698, 7.092], [10.501, 13.298, 13.362], [7.033, 3.862, 13.594], [8.991, 10.025, 12.997], [2.619, 12.616, 3.958], [13.118, 12.328, 2.066], [6.038, 11.581, 7.292], [6.712, 13.134, 13.828], [1.843, 5.095, 11.898], [9.064, 2.179, 10.897], [8.738, 4.657, 8.046], [6.364, 5.875, 5.144], [5.637, 9.826, 1.149], [11.973, 2.481, 2.374], [4.154, 2.374, 13.534], [9.731, 7.936, 7.111], [3.504, 7.649, 9.517], [9.792, 6.264, 11.613], [9.95, 5.761, 4.261], [4.118, 2.616, 3.529], [12.303, 3.352, 12.643], [2.396, 8.257, 13.074], [11.316, 10.883, 9.914], [11.251, 9.538, 3.537], [13.624, 5.98, 3.995], [11.762, 6.366, 0.926], [3.707, 13.748, 10.243], [4.108, 0.665, 6.879], [5.145, 10.834, 11.374], [0.775, 2.158, 4.944], [6.281, 8.294, 8.039], [1.412, 3.834, 1.431], [12.856, 10.178, 13.238], [8.039, 6.923, 1.449], [13.172, 7.647, 10.186], [8.078, 12.712, 10.057]]}}, "run_times": ["melt and quench on a learned NEP in LAMMPS, and an anneal on PET-MAD-S 1.6, 6 runs (97 to 103 atoms): 756 to 2,469 s each on 4 vCPUs (AMD EPYC, Intel Xeon).", "r²SCAN+rVV10 relaxation in VASP, 6 runs (97 to 103 atoms): 535 to 1,484 s each on 16 vCPUs (AMD EPYC).", "r²SCAN response to a field in VASP, 4 runs (97 to 103 atoms): 2,017 to 3,483 s each on 16 vCPUs (AMD EPYC).", "r²SCAN+rVV10 force constants in VASP, 4 runs (97 to 103 atoms): 374 to 827 s each on 16 vCPUs (AMD EPYC, Intel Xeon).", "r²SCAN+rVV10 elastic constants in VASP, 6 runs (97 to 103 atoms): 568 to 1,193 s each on 16 vCPUs (AMD EPYC, Intel Xeon).", "HSE06 levels in VASP, 4 runs (97 to 103 atoms): 170 to 566 s each on 16 vCPUs (AMD EPYC).", "r²SCAN optical spectrum in VASP, 4 runs (97 to 103 atoms): 380 to 1,104 s each on 16 vCPUs (AMD EPYC)."]}